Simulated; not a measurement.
{"formula": "Tl6PoO6", "space_group": "R-3", "property": "refractive index and optical absorption", "method": {"name": "r²SCAN by independent particles, moved to HSE06's gap, without excitons, local fields, phonons or spin–orbit coupling", "program": "dft", "known_error": "In our tests on 54 crystals with direct gaps over 1.2 eV, it missed the refractive index measured below the gap by 3% on average, while Abbe numbers were about a quarter too high, and absorption near the edge was often only half the measured."}, "notes": ["If p, d or f levels of Tl and Po form a band edge, spin–orbit coupling mixes them, which can brighten a weak or forbidden transition, though not one that parity forbids, and can shrink the spread between polarisations.", "The onsets share the error of HSE06's gap. In our tests on 150 semiconductors to which it gave 1 to 4 eV, HSE06 missed the measured gap by 0.3 eV on average, and was up to about 1 eV too narrow in ionic ones.", "Coordinates of k are in the reciprocal axes of the conventional cell.", "The remaining notes are on the crystal's structure and ground state.", "Nearly all the compounds of Po from which the hull is built are copies of like elements' compounds, so a missing competing phase is likelier than usual."], "caution": "The crystal's structure or ground state is in some doubt; see the notes after the results.", "structure": {"cell": {"a": 9.77, "c": 9.515}, "sites": [["Tl", "18f", 0.053, 0.2368, 0.6685], ["Po", "3a", 0, 0, 0], ["O", "18f", -0.0039, 0.8241, 0.8763]], "relaxed_in": "r²SCAN", "starting_structure": "a guess, made by putting other elements into another crystal's structure, with its cell estimated from like compounds, by learned potentials and a fit to DFT's volumes"}, "values": {"refractive_index_at_long_wavelengths": 2.59, "electronic_permittivity": 6.7, "refractive_index_at_589_nm": 2.95, "refractive_index_at_589_nm_by_polarisation": {"across c": 2.99, "along c": 2.88}, "birefringence_at_long_wavelengths": 0.033, "birefringence_at_589_nm": 0.102, "abbe_number": null, "onset_of_direct_absorption_at_1_per_μm_eV": 2.18, "onset_above_band_gap_eV": 0.1, "onset_of_direct_absorption_at_10_per_μm_eV": 2.63, "direct_absorption_at_589_nm_per_μm": 0, "efficiency_of_an_ideal_solar_cell_0.5_μm_thick_by_direct_absorption_percent": 17.4}, "ground_state": {"method": "r²SCAN", "program": "dft", "energy_above_hull_meV_per_atom": 34, "magnetic_order": "none"}, "notes_on_the_results": {"notes": ["Every transition is moved up by 0.55 eV, which makes the least direct gap 2.16 eV, as in HSE06. The band gap in HSE06 is 2.09 eV, and without phonons nothing is absorbed between the two.", "The transition across r²SCAN's least direct gap, at a point near k = (0, 0.07, 0.53), is weak: its Kane energy 2|p|²/m is 0.14 eV, as a mean over polarisations (0.20 across c and 0.00 along c). The first transition at that point whose mean Kane energy is 1 eV or more lies 2.61 eV higher.", "Some polarisation reaches 1 per μm at 2.17 eV, and at 2.29 eV all of them do, a spread of 0.12 eV. By axis, it is first reached at 2.17 eV across c and 2.29 eV along c.", "Up to 9 eV, the mean ε₂, smoothed by 0.1 eV, has peaks of 8.7 at 4.4 eV and 6.0 at 7.2 eV.", "The mean index rises by 0.4123 from 656 to 486 nm, for an Abbe number of 4.7, which doesn't count, since the crystal absorbs at or near those wavelengths.", "Sunlight (AM1.5G) offers 12.8 mA/cm² above the band gap of 2.09 eV, of which a film 500 nm thick on a mirror, with no reflection at its front, absorbs 10.6 by direct transitions. With only the radiative loss of a perfect absorber with that gap, a film's efficiency would be 17.4%.", "The remaining notes are on the crystal's structure and ground state.", "Spin–orbit coupling narrows the gap in r²SCAN little, if at all. In our tests on such compounds of Pb, Bi or Po, that gap was typically 20 to 30% narrower than HSE06's, which may itself be too wide."]}, "run_times": {"this_property": ["HSE06 single point with band energies (13 atoms, 54 k-points, bands at 5 k-points): 49 s on 16 vCPUs (AMD EPYC).", "r²SCAN single point with independent-particle optics, 2 runs (13 atoms, 81 k-points): 12 s (1 k-point for the optics, 22 empty bands) and 7.9 min (51 empty bands, k·p interpolation between the k-points) on 4 vCPUs (AMD EPYC).", "Together these used 45 vCPU-minutes."]}}